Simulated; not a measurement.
{"formula": "CuMn2O6", "space_group": "P-31m", "property": "magnetic ground state among collinear orders", "method": {"name": "r²SCAN+U+rVV10 (U = 3 eV on Cu and 1.7 eV on Mn)", "program": "dft", "known_error": "On oxides and halides with a U in our tests, it told rightly whether a magnet has a net moment or is an antiferromagnet in 158 of 184, missed measured ordered moments by 0.3 μB on average, and gave an order to 10 of 11 that really have none. Its competing phases and elements may have used any of our builds. Put on one zero, their energies agreed within 0.13 meV per atom in nine of ten, but about one magnetic run in fifty ended in another state."}, "notes": ["The moments are spins alone, and a site's is that within a sphere whose radius is about 0.4 of its atom's shortest bond.", "The polarisation is averaged over about 0.1 eV.", "Moments that are too large can reverse the polarisation's sign, as they do in iron."], "caution": "Some of these results are doubtful; see the notes after them.", "structure": {"cell": {"a": 5.019, "c": 4.151}, "sites": [["Cu", "1a", 0, 0, 0], ["Mn", "2c", "1/3", "2/3", 0], ["O", "6k", 0.3453, 0, 0.2281]], "relaxed_in": "r²SCAN+U+rVV10 (U = 3 eV on Cu and 1.7 eV on Mn)", "starting_structure": "a calculated one from the Alexandria database"}, "values": {"magnetic_order": "ferrimagnetic", "kind_of_order_is_decided_in_this_method": true, "net_moment_μB_per_formula_unit": 3.0, "magnetisation_T": 0.39, "site_moments_μB": {"Cu": -0.94, "Mn": 2.71, "O": -0.36}, "spin_polarisation_at_fermi_level_percent": 84, "list_of_orders": [{"order": "parallel spins on Mn with Cu opposed", "energy_meV_per_magnetic_atom": 0}, {"order": "spins opposed in none of the Mn–Mn pairs at 2.90 Å and all at 4.15 Å", "energy_meV_per_magnetic_atom": 55}, {"order": "spins opposed in 2/3 of the Mn–Mn pairs at 2.90 Å and none at 4.15 Å", "energy_meV_per_magnetic_atom": 59}, {"order": "spins opposed in all of the Mn–Mn pairs at 2.90 Å and none at 4.15 Å (0.7 μB on Cu)", "energy_meV_per_magnetic_atom": 60}]}, "ground_state": {"method": "r²SCAN+U+rVV10", "program": "dft", "energy_above_hull_meV_per_atom": 223}, "notes_on_the_results": {"notes": ["By their coarse meshes of k-points, the list's energies can be several meV off.", "Spins are opposed in all of the Cu–Mn pairs at 2.90 Å and in none of the Mn–Mn pairs at 2.90 Å.", "This is the lowest state found from 12 collinear starts. The list's distances and energies, per Cu or Mn atom, are from rougher runs with fewer k-points, on the structure relaxed from parallel spins. With the two compared states relaxed and with the full k-points, the best other state whose large spins aren't parallel (spins opposed in 2/3 of the pairs at 2.90 Å and all at 4.15 Å) lies 10.5 meV per Cu or Mn atom higher. The list leaves out further states, from +67 up.", "The best other state, which lay at +67 meV per Cu or Mn atom in the rougher runs, has relaxed into a structure that differs from the ground state's by a strain of up to 5.3% and shifts of up to 0.10 Å. A start with parallel spins that is relaxed from there reaches no clearly lower form.", "The electrons with a U may settle in several states, and this is the lowest that a search found in this cell.", "The minority spin has a gap of 2.98 eV, with the Fermi level within 0.05 eV of its lower edge.", "The crystal comes out as a metal with its U, which suits insulators: a U favours moments, and an order of charges or orbitals that would open a gap can be missed."]}}